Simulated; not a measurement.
{"formula": "Ag8Sb5As3S16", "space_group": "P1", "property": "Mössbauer parameters", "of": {"nucleus": "121Sb"}, "method": {"name": "r²SCAN", "program": "dft", "known_error": "In our tests its isomer shifts missed 16 measured ones by 0.5 mm/s on average, and its quadrupole couplings missed 83 measured ones of various elements, three of them Sb's, by 10% in the median."}, "notes": ["The parameters are for atoms at rest. Velocities are for the γ ray of 37.13 keV. The coupling is eQVzz, for the ground level's tabulated quadrupole moment Q of −543 mb (Stone, IAEA, INDC(NDS)-0833, 2021). A site's number counts its element's sites in the structure's order.", "The isomer shift is against InSb, from the density at the nucleus by a straight line that is fitted to the measured shifts of 16 sites. In our tests that line put InSb itself at +0.47 mm/s, and not at zero. How well it ranks similar crystals hasn't been tested.", "Spin–orbit coupling is left out, which can move the gradients at and beside Sb. In our tests it moved some heavy elements' by next to nothing, and Bi's in Bi₂Se₃ by over half.", "The remaining notes are on the crystal's structure and ground state.", "r²SCAN puts Cu's and Ag's filled d levels too high, so such a compound's gap is typically 0.6 to 1.1 eV too narrow, and can close."], "structure": {"cell": {"a": 5.925, "b": 8.681, "c": 13.781, "alpha": 96.22, "beta": 90.15, "gamma": 89.97}, "sites": [["Ag", "1a", 0, 0, 0], ["Ag", "1a", -0.0027, 0.5038, 0.4989], ["Ag", "1a", 0.0172, 0.0853, 0.6337], ["Ag", "1a", 0.4781, 0.0478, 0.7826], ["Ag", "1a", 0.4936, 0.1515, 0.4161], ["Ag", "1a", 0.4974, 0.6488, 0.9172], ["Ag", "1a", 0.5156, 0.5546, 0.2809], ["Ag", "1a", 0.9772, 0.5914, 0.1328], ["Sb", "1a", 0.0293, 0.8597, 0.349], ["Sb", "1a", 0.4705, 0.2886, 0.067], ["Sb", "1a", 0.52, 0.4036, 0.6672], ["Sb", "1a", 0.533, 0.789, 0.5579], ["Sb", "1a", 0.9651, 0.353, 0.8495], ["As", "1a", 0.009, 0.2482, 0.2551], ["As", "1a", 0.4857, 0.8982, 0.1586], ["As", "1a", 0.9848, 0.7446, 0.7561], ["S", "1a", 0.0523, 0.1457, 0.4016], ["S", "1a", 0.0843, 0.4948, 0.3134], ["S", "1a", 0.1078, 0.3803, 0.6563], ["S", "1a", 0.118, 0.8229, 0.5335], ["S", "1a", 0.3683, 0.7568, 0.7598], ["S", "1a", 0.3762, 0.3156, 0.8785], ["S", "1a", 0.4082, 0.6517, 0.0997], ["S", "1a", 0.4409, 0.003, 0.0134], ["S", "1a", 0.5532, 0.5035, 0.505], ["S", "1a", 0.5856, 0.1355, 0.5982], ["S", "1a", 0.6163, 0.824, 0.3759], ["S", "1a", 0.6241, 0.2621, 0.259], ["S", "1a", 0.8693, 0.883, 0.1542], ["S", "1a", 0.8796, 0.3242, 0.0372], ["S", "1a", 0.9096, 0.9909, 0.8161], ["S", "1a", 0.9386, 0.6391, 0.9012]], "relaxed_in": "r²SCAN", "starting_structure": "a calculated one from the Materials Project"}, "values": {"sites": {"Sb1": {"isomer_shift_mm_per_s": -5.61, "quadrupole_coupling_mm_per_s": 8.22, "Vzz_1e21_V_per_m2": -18.7, "asymmetry": 0.29, "Vzz_axis": "at 49° to its shortest bond (to S)"}, "Sb2": {"isomer_shift_mm_per_s": -5.61, "quadrupole_coupling_mm_per_s": 8.61, "Vzz_1e21_V_per_m2": -19.6, "asymmetry": 0.43, "Vzz_axis": "at 44° to its shortest bond (to S)"}, "Sb3": {"isomer_shift_mm_per_s": -4.1, "quadrupole_coupling_mm_per_s": 10.93, "Vzz_1e21_V_per_m2": -24.9, "asymmetry": 0.32, "Vzz_axis": "at 57° to its shortest bond (to S)"}, "Sb4": {"isomer_shift_mm_per_s": -5.71, "quadrupole_coupling_mm_per_s": 8.19, "Vzz_1e21_V_per_m2": -18.7, "asymmetry": 0.4, "Vzz_axis": "at 49° to its shortest bond (to S)"}, "Sb5": {"isomer_shift_mm_per_s": -5.59, "quadrupole_coupling_mm_per_s": 8.33, "Vzz_1e21_V_per_m2": -19.0, "asymmetry": 0.37, "Vzz_axis": "at 46° to its shortest bond (to S)"}}, "mean_isomer_shift_mm_per_s": -5.32}, "ground_state": {"method": "r²SCAN", "program": "dft", "energy_above_hull_meV_per_atom": 11, "magnetic_order": "none"}, "notes_on_the_results": {"notes": ["By Löwdin's projections, Sb2's valence shell holds 1.85 s and 2.41 p electrons, of which the p orbital along the axis of Vzz holds 0.92 electrons, and the two across it 0.75 each on average; Sb3's valence shell holds 1.79 s and 2.51 p electrons, of which the p orbital along the axis of Vzz holds 1.00 electrons, and the two across it 0.75 each on average; Sb5's valence shell holds 1.84 s and 2.42 p electrons, of which the p orbital along the axis of Vzz holds 0.92 electrons, and the two across it 0.75 each on average. These counts move charge from anions to cations, so they compare only between sites with like neighbours, and to about 0.03 electron. In our tests such counts followed large changes of a gradient, but not always those of about 10%. In a few test crystals an s electron was worth about −19 mm/s of shift, and a p electron +1."]}, "run_times": {"this_property": ["r²SCAN single point with electric field gradients (32 atoms, 64 k-points): 55 s on 16 vCPUs (AMD EPYC).", "r²SCAN single point (32 atoms, 64 k-points): 82 s on 16 vCPUs (AMD EPYC).", "Together these used 37 vCPU-minutes."]}}